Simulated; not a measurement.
{"formula": "AgGaSe2", "space_group": "I-42d", "property": "point defect", "of": {"defect": "interstitial Ag"}, "method": {"name": "HSE06 supercell at one k-point, with the atoms held where r²SCAN+rVV10 left them after a search in PBEsol, and corrected for its size", "program": "VASP 6.6.1, with our DFT code for the band gap and the permittivities, and pydefect 0.10.1 for the correction"}, "notes": ["Charges from +3 to −1 were calculated, in a supercell of 48 atoms whose images lie 10.9 Å apart. There, at one mean-value k-point, away from Γ, VASP relaxed nine defect structures with PBEsol, and then, with r²SCAN+rVV10, the best at each charge that the defect held. A relaxation stops, often at its first step in the second functional, once it is predicted to gain under 4 meV more in the first or 8 meV in the second, and that gain is counted. One that runs out of steps may have up to 50 meV left. The size correction (after Kumagai and Oba) uses a static permittivity of 10.4.", "Where Ag has a partly filled d or f shell, its levels are less sure, since its structures and spins come from semilocal functionals, and a hybrid too can misplace such a shell.", "Only its likeliest places were calculated, so a lower one may have been missed. Only the nearest neighbours are listed, so longer bonds may be left out.", "A shallow level's depth isn't the hybrid's own, since the model takes its mass and permittivity from the study in r²SCAN.", "The remaining notes are on the crystal's structure and ground state.", "r²SCAN+rVV10 puts Cu's and Ag's filled d levels too high, so such a compound's gap is typically 0.6 to 1.1 eV too narrow, and can close."], "caution": "Some of these results are doubtful; see the notes after them.", "values": {"host_band_gap_eV": 1.44, "stable_charges": [1, 0], "transition_levels": [{"charges": "+1/0", "above_valence_band_eV": 1.42, "below_conduction_band_eV": 0.01, "kind": "shallow donor"}]}, "structure": {"cell": {"a": 5.989, "c": 10.916}, "sites": [["Ag", "4a", 0, 0, 0], ["Ga", "4b", 0, 0, 0.5], ["Se", "8d", 0.2813, 0.25, 0.125]], "relaxed_in": "r²SCAN+rVV10", "starting_structure": "a calculated one from the Open Quantum Materials Database"}, "ground_state": {"method": "r²SCAN+rVV10", "program": "our DFT code", "energy_above_hull_meV_per_atom": 0, "magnetic_order": "none"}, "notes_on_the_results": {"notes": ["VASP then ran HSE06 on two of the defect's structures and on the perfect cell, with the atoms held. Those are the states that were stable in r²SCAN or might become so, with any other spin that lay lowest in PBEsol but that neither of the two could hold, and the hybrid hasn't tested any other charge. The valence-band top is the perfect cell's highest level, moved by r²SCAN's step from its k-point to the true top, and the gap of 1.4 eV is HSE06's by our DFT code.", "As the Fermi level rises through the gap, the defect's charge goes from +1 to 0. (+1/0) is shallow: no deeper state of its electron was found, and a hydrogen-like model with a calculated band mass of 0.12 free-electron masses binds it by roughly 0.015 eV. No negative state was found to be stable in the gap.", "Counting from the valence-band top, the study from r²SCAN+rVV10's energies, in the same gap, has (+1/0) shallow, about 0.015 eV from the conduction-band bottom by a hydrogen-like model.", "At a charge of +1, it has 4 Se at 2.68 to 2.71 Å, 3 Ag at 2.79 to 2.90 Å and 3 Ga at 3.00 to 3.14 Å.", "In HSE06 some of the charge is in a band at a charge of 0, so that state is left out.", "These further numbers aren't settled. A state at a charge of 0 isn't counted, since some of the charge is in a band. If it is counted, then by HSE06's own states, at +1 and 0, (+1/0) lies 0.66 eV inside the conduction band. The energy of so spread an electron depends on the cell. At its one k-point, the perfect crystal's lowest empty level lies 1.04 eV above the conduction-band bottom, and the electron gains up to 0.11 eV by exchange with itself.", "The remaining notes are on the crystal's structure and ground state.", "The crystal's relaxation began in space group Cc with 8 atoms in the primitive cell, and ended within 0.03 Å of the higher symmetry of space group I-42d.", "An estimate puts this formula's other structure higher. It rests on a stored DFT result in our DFT code's r²SCAN+rVV10."], "on_the_method": {"known_error": "This sort of defect wasn't checked systematically, but donors' levels deeper than 0.1 eV were 0.3 eV from measured ones on average, and anion vacancies' 0.5 eV."}}, "run_times": {"this_property": ["Our DFT code, r²SCAN single point, 2 runs (8 atoms): 10 s (60 k-points) and 26 s (200 k-points) on 4 vCPUs (AMD EPYC).", "Our DFT code, r²SCAN single point with band energies (8 atoms, 120 k-points, bands at 172 k-points): 15 s on 16 vCPUs (AMD EPYC).", "Our DFT code, r²SCAN single point with band energies, 2 runs (8 atoms): 17 s (5×5×5 k-mesh, bands at 4 k-points) and 19 s (120 k-points, bands at 5 k-points) on 4 vCPUs (AMD EPYC).", "Our DFT code, HSE06 single point with band energies (8 atoms, 75 k-points, bands at 3 k-points): 1.8 min on 16 vCPUs (AMD EPYC).", "Our DFT code, r²SCAN DFPT Γ-point phonons, permittivity and Born charges with their ground state (8 atoms, 120 k-points, further k-points of its own for the field's response): 1.8 min on 16 vCPUs (AMD EPYC).", "pydefect, finite-size charge corrections, 10 runs: 2 to 3 s each on 4 vCPUs, summing to 23 s.", "Its runs, timed or not, include those on the perfect crystal, and the semilocal search for the defect's structures."]}}